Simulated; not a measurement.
{"formula": "NaMgRhF6", "space_group": "P-31c", "property": "relaxed structure and formation energy", "method": {"name": "r²SCAN", "program": "dft", "known_error": "On oxides and halides in our tests, it missed measured formation enthalpies by 0.07 eV per atom and volumes by 1% on average. Its competing phases and elements may have used any of our builds. Put on one zero, their energies agreed within 0.13 meV per atom in nine of ten, but about one magnetic run in fifty ended in another state."}, "notes": ["A learned potential took the relaxation's first steps, and DFT finished it. No distortion of lower symmetry was looked for, except any that an order of spins or orbitals brings, so the crystal may be unstable against one.", "The hull is built from a list of measured and predicted phases of these elements, in the same method. Most of those were relaxed by a learned potential and then loosely by DFT, which in a few left the potential's cell as it was.", "In our tests the cohesive energies of 22 transition metals missed by 0.4 eV per atom on average, and a compound carries its elements' errors in proportion.", "The formation energy is relative to bcc Na, hcp Mg, fcc Rh and F₂ molecules.", "Our list of phases has no other structure of this formula, so none was compared.", "In our tests on compounds of Rh, Ir, Pd, Pt or Au with oxygen or a halogen, the gap in r²SCAN was typically 30 to 50% narrower than HSE06's, which may itself be too wide."], "structure": {"cell": {"a": 5.221, "c": 9.67}, "sites": [["Na", "2b", 0, 0, 0], ["Mg", "2c", "1/3", "2/3", 0.25], ["Rh", "2d", "2/3", "1/3", 0.25], ["F", "12i", 0.0012, 0.3551, 0.6407]], "relaxed_in": "r²SCAN", "before_relaxation": {"source": "a calculated one from the Alexandria database", "space_group": "P-31c", "cell": {"a": 5.311, "c": 9.888}, "sites": [["Na", "2b", 0, 0, 0], ["Mg", "2c", "1/3", "2/3", 0.25], ["Rh", "2d", "2/3", "1/3", 0.25], ["F", "12i", 0.0009, 0.356, 0.6417]]}}, "values": {"formation_energy_eV_per_atom": -2.765, "energy_above_hull_meV_per_atom": 8, "cohesive_energy_eV_per_atom": 4.27, "band_gap_eV": 2.81, "gap_is_direct": true, "least_direct_gap_eV": 2.81, "density_g_per_cm3": 3.84, "volume_Å3_per_atom": 12.68, "magnetic_order": "none", "dimensions_of_bonding": 3, "is_polar": false, "nearest_neighbours_Å": {"Rh–F": 1.99, "Mg–F": 2.0, "Na–F": 2.3}, "neighbours": {"Na": "6 F at 2.30 Å [NaF₆ octahedron]", "Mg": "6 F at 2.00 Å [MgF₆ octahedron, angles 81 to 95°]", "Rh": "6 F at 1.99 Å [RhF₆ octahedron, angles 82 to 94°]", "F": "1 Rh at 1.99 Å, 1 Mg at 2.00 Å and 1 Na at 2.30 Å"}, "shortest_distances_of_other_pairs_Å": {"Mg–Rh": 3.01, "Na–Mg": 3.86, "Na–Rh": 3.86}, "lowest_mixture_of_other_formulas": [{"formula": "NaRhF4", "space_group": "P2_1/c", "share_of_atoms": 0.667, "formation_energy_eV_per_atom": -2.243, "structure_is_by_analogy": true}, {"formula": "MgF2", "space_group": "P4_2/mnm", "share_of_atoms": 0.333, "formation_energy_eV_per_atom": -3.835, "structure_is_from": "the Materials Project"}], "energy_above_that_mixture_meV_per_atom": 8}, "notes_on_the_results": {"notes": ["Through its 6 F, Na shares corners with 6 Mg and 6 Rh. Through its 6 F, Mg shares edges with 3 Rh, and corners with 6 Na. Through its 6 F, Rh shares edges with 3 Mg, and corners with 6 Na.", "No moments survive from a start with parallel spins.", "The band gap is direct, at a point near k = (0.5, 0, 0.27). The conduction bands are as low at M, to within 0.01 eV. Here k is in the reciprocal axes of the conventional cell."]}, "run_times": {"relaxation_and_ground_state": ["The learned potential PET-MAD, first guess at the structure, which DFT may not use (18 atoms): 10 s on 4 vCPUs (Intel Xeon).", "r²SCAN single point, 2 runs (18 atoms): 17 s (48 k-points, spin-polarised) and 19 s (196 k-points) on 4 vCPUs (Intel Xeon).", "r²SCAN relaxation (18 atoms, 48 k-points, 5 steps): 17 s on 4 vCPUs (Intel Xeon).", "r²SCAN single point with band energies (18 atoms, 48 k-points, bands at 53 k-points): 8 s on 16 vCPUs (Intel Xeon).", "r²SCAN single point with band energies (18 atoms, 48 k-points, bands at 43 k-points): 20 s on 4 vCPUs (Intel Xeon).", "Together these used 7.7 vCPU-minutes."]}}